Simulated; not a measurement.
{"formula": "Ta3Nb4Rh", "space_group": "P4/mmm", "property": "Bader charges", "method": {"name": "r²SCAN, with Bader's analysis of the density", "program": "our DFT code", "known_error": "In our tests on over 100 crystals, our DFT code's and VASP's mean charges of an element differed by 0.01 e in the median, and by about 0.3 e at most, in perchlorates, where our DFT code's match a calculation with all the electrons."}, "notes": ["Sites are numbered by element in the order of the structure's list, and are given only where an element's atoms differ by 0.05 e or more.", "A Bader charge is not an oxidation state: in a salt it's usually smaller, and in an alloy it also counts how the atoms share the space.", "Our own script averages the atoms' charges, and gives any maximum of the density on a bond between two like atoms of a non-metal or metalloid to those atoms.", "Electrons between the atoms, as in an electride, count as an atom's unless the density has a maximum there.", "The values leave out spin–orbit coupling."], "structure": {"cell": {"a": 3.272, "c": 13.044}, "sites": [["Ta", "1a", 0, 0, 0], ["Ta", "2g", 0, 0, 0.2541], ["Nb", "2h", 0.5, 0.5, 0.1297], ["Nb", "2h", 0.5, 0.5, 0.3807], ["Rh", "1b", 0, 0, 0.5]], "relaxed_in": "r²SCAN", "starting_structure": "a calculated one from the Alexandria database"}, "values": {"mean_charges_e": {"Ta": -0.05, "Nb": 0.35, "Rh": -1.25}, "charges_of_unlike_sites_e": {"Nb1": 0.11, "Nb2": 0.59}, "mean_basin_volumes_Å3": {"Ta": 18.3, "Nb": 16.3, "Rh": 19.5}}, "ground_state": {"method": "r²SCAN", "program": "our DFT code", "energy_above_hull_meV_per_atom": 68, "magnetic_order": "none"}, "run_times": {"this_property": ["Our DFT code, r²SCAN single point with Bader charges (8 atoms, 676 k-points): 41 s on 4 vCPUs (Intel Xeon)."]}}